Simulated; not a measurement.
{"formula": "C12H16CaK2N12O16", "space_group": "C2/m", "property": "relaxed structure and formation energy", "method": {"name": "r²SCAN+rVV10", "program": "dft", "known_error": "On molecular and organic crystals with hydrogen in our tests, none with a Hubbard U, it put 14 formation energies 0.1 eV per atom below their measured enthalpies, and made volumes 5% too small, on average. Its competing phases and elements may have used any of our builds. Put on one zero, their energies agreed within 0.13 meV per atom in nine of ten, but about one magnetic run in fifty ended in another state."}, "notes": ["The hull is built from a list of measured and predicted phases of these elements, in the same method. Most of those were relaxed by a learned potential and then loosely by DFT, which in a few left the potential's cell as it was.", "The formation energy leaves out zero-point energy, which matters with so much hydrogen, and in our tests those of compounds rich in N–H bonds lay 0.06 to 0.19 eV per atom below their measured enthalpies.", "The groups are judged by their atoms' distances, and leave out bonds to metals.", "A label such as C1 counts that element's sites, in the structure's order.", "Our list of phases has no other structure of this formula, so none was compared.", "The gap in r²SCAN+rVV10 is typically 20 to 30% too narrow, by our tests."], "values": {"formation_energy_eV_per_atom": -0.955, "energy_above_hull_meV_per_atom": 6, "cohesive_energy_eV_per_atom": 4.97, "band_gap_eV": 5.07, "gap_is_direct": false, "least_direct_gap_eV": 5.09, "density_g_per_cm3": 2.02, "volume_Å3_per_atom": 9.79, "magnetic_order": "none", "covalent_groups_of_non_metals_per_formula_unit": {"C3H2N3O3": 4, "H2O": 4}, "dimensions_of_bonding": 3, "is_polar": false, "nearest_neighbours_Å": {"O–H": 0.98, "N–H": 1.03, "C–O": 1.22, "C–N": 1.35, "Ca–O": 2.36, "K–O": 2.81}, "neighbours": {"K": "8 O at 2.81 to 3.01 Å", "Ca": "4 O (2 at 2.36 and 2 at 2.38 Å) and 2 N at 2.42 Å [CaO₄N₂ octahedron, angles 85 to 95°]", "C1, C2, C3 and C4": "1 O at 1.22 to 1.25 Å and 2 N at 1.35 to 1.38 Å", "O1 and O2": "1 C at 1.22 to 1.23 Å and 2 K at 2.81 to 2.87 Å", "O3 and O4": "2 H at 0.98 Å (106 to 108° apart), 1 Ca at 2.36 to 2.38 Å and 1 K at 2.84 to 2.87 Å", "O5": "1 C at 1.25 Å", "O6": "1 C at 1.24 Å and 1 K at 3.01 Å", "N1": "2 C at 1.35 Å (120° apart) and 1 Ca at 2.42 Å", "N2": "2 C at 1.35 Å (119° apart)", "N3 and N4": "1 H at 1.03 to 1.04 Å and 2 C at 1.37 to 1.38 Å (C–N–C 124°)", "H1": "1 O at 0.98 Å, facing 1 N at 1.89 Å (O–H···N 173°)", "H2 and H3": "1 N at 1.03 to 1.04 Å, facing 1 O at 1.72 to 1.73 Å (N–H···O 173°)", "H4": "1 O at 0.98 Å, facing 1 O at 1.75 Å (O–H···O 166°)"}, "shortest_distances_of_other_pairs_Å": {"K–Ca": 3.87}, "lowest_mixture_of_other_formulas": [{"formula": "NH4HCO3", "space_group": "Pccn", "share_of_atoms": 0.297, "formation_energy_eV_per_atom": -0.965, "structure_is_from": "the Materials Project"}, {"formula": "KHCO3", "space_group": "P-1", "share_of_atoms": 0.203, "formation_energy_eV_per_atom": -1.664, "structure_is_from": "the Materials Project"}, {"formula": "NH4CH2O2N", "space_group": "Ibam", "share_of_atoms": 0.163, "formation_energy_eV_per_atom": -0.731, "structure_is_from": "the Materials Project"}, {"formula": "N2", "space_group": "P4_2/mnm", "share_of_atoms": 0.144, "formation_energy_eV_per_atom": -0.047, "structure_is_from": "the Materials Project"}, {"formula": "C", "share_of_atoms": 0.108}, {"formula": "CaCO3", "space_group": "Pnma", "share_of_atoms": 0.085, "formation_energy_eV_per_atom": -2.484, "structure_is_from": "the Materials Project"}], "energy_above_that_mixture_meV_per_atom": 6}, "structure": {"cell": {"a": 10.487, "b": 16.267, "c": 6.841, "beta": 97.97}, "sites": [["K", "4i", 0.3602, 0, 0.2213], ["Ca", "2a", 0, 0, 0], ["C", "4g", 0, 0.3208, 0], ["C", "4h", 0, 0.3141, 0.5], ["C", "8j", 0.1024, 0.1832, 0.5909], ["C", "8j", 0.1032, 0.1901, 0.0906], ["O", "4g", 0, 0.3962, 0], ["O", "4h", 0, 0.3894, 0.5], ["O", "4i", 0.1058, 0, 0.3318], ["O", "4i", 0.1923, 0, 0.8579], ["O", "8j", 0.1997, 0.1476, 0.676], ["O", "8j", 0.1999, 0.1538, 0.1748], ["N", "4g", 0, 0.1489, 0], ["N", "4h", 0, 0.1414, 0.5], ["N", "8j", 0.1009, 0.2681, 0.59], ["N", "8j", 0.1005, 0.2751, 0.0911], ["H", "8j", 0.0753, 0.0482, 0.398], ["H", "8j", 0.1787, 0.2986, 0.6681], ["H", "8j", 0.1776, 0.306, 0.1687], ["H", "8j", 0.2018, 0.0487, 0.7766]], "relaxed_in": "r²SCAN+rVV10", "before_relaxation": {"source": "a measured one from the Crystallography Open Database", "space_group": "C2/m", "cell": {"a": 10.682, "b": 16.295, "c": 7.076, "beta": 99.57}, "sites": [["K", "4i", 0.3629, 0, 0.2204], ["Ca", "2a", 0, 0, 0], ["C", "4g", 0, 0.3198, 0], ["C", "4h", 0, 0.3142, 0.5], ["C", "8j", 0.1003, 0.1839, 0.5924], ["C", "8j", 0.1019, 0.1897, 0.0898], ["O", "4g", 0, 0.3956, 0], ["O", "4h", 0, 0.3894, 0.5], ["O", "4i", 0.1066, 0, 0.3251], ["O", "4i", 0.1906, 0, 0.8661], ["O", "8j", 0.1964, 0.1487, 0.6797], ["O", "8j", 0.1983, 0.154, 0.1727], ["N", "4g", 0, 0.1479, 0], ["N", "4h", 0, 0.1416, 0.5], ["N", "8j", 0.0992, 0.2685, 0.5916], ["N", "8j", 0.0993, 0.2747, 0.091], ["H", "8j", 0.089, 0.0423, 0.386], ["H", "8j", 0.1643, 0.2939, 0.652], ["H", "8j", 0.1639, 0.3003, 0.1524], ["H", "8j", 0.2, 0.0414, 0.798]]}}, "measured": ["Measured at an unlisted temperature: a = 10.682 Å, b = 16.295 Å, c = 7.076 Å and β = 99.57° (Meng et al., Dalton transactions, 2019; COD 7700146). The relaxed volume is 4.8% smaller. In the measured cell, the relaxed fractional coordinates put every atom but H within 0.07 Å of its measured place, and every H within 0.21 Å. A measured place of H is often rough, above all where it was found with X-rays, which hardly see H and put it too near the atom that it is bonded to."], "notes_on_the_results": {"notes": ["DFT reaches this structure both by itself and after a learned potential has taken the relaxation's first steps. No distortion of lower symmetry was looked for, except any that an order of spins or orbitals brings, so the crystal may be unstable against one.", "Through its 4 O and 2 N, Ca shares corners with 4 C. Through their 1 O and 2 N, C1 to C3 each share corners with 2 C (C–N–C 119 to 124°). Through its 1 O and 2 N, C4 shares corners with 1 Ca and 2 C (C–N–C 120 to 124°). That count leaves out K.", "The formation energy is relative to bcc K, fcc Ca, graphite, O₂ molecules, N₂ molecules and H₂ molecules.", "No moments survive from a start with parallel spins.", "The band gap is indirect, from a point near k = (0.31, 0.18, −0.31) to the zone-boundary point k = (0, 1, 0). The least direct gap lies at a point near k = (0, 0.67, 0). Here k is in the reciprocal axes of the conventional cell."]}, "run_times": {"relaxation_and_ground_state": ["The learned potential PET-MAD, first guess at the structure, which DFT may not use (59 atoms): 18 s on 4 vCPUs (Intel Xeon).", "r²SCAN+rVV10 single point, 3 runs (59 atoms): from 17 s (24 k-points, spin-polarised) to 22 s (80 k-points) on 16 vCPUs (AMD EPYC), summing to 57 s.", "r²SCAN+rVV10 relaxation, 2 runs (59 atoms, 8 steps): 21 s (12 k-points) and 25 s (24 k-points) on 16 vCPUs (AMD EPYC).", "r²SCAN+rVV10 single point with band energies, 2 runs (59 atoms, 24 k-points): 20 s (bands at 32 k-points) and 25 s (bands at 51 k-points) on 16 vCPUs (AMD EPYC).", "Together these used 41 vCPU-minutes."]}}